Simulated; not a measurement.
{"formula": "La2InF2", "space_group": "I4/mmm", "property": "relaxed structure and formation energy", "method": {"name": "r²SCAN", "program": "dft", "known_error": "On oxides and halides in our tests, it missed measured formation enthalpies by 0.07 eV per atom and volumes by 1% on average. Its competing phases and elements may have used any of our builds. Put on one zero, their energies agreed within 0.13 meV per atom in nine of ten, but about one magnetic run in fifty ended in another state."}, "notes": ["A learned potential took the relaxation's first steps, and DFT finished it. No distortion of lower symmetry was looked for, except any that an order of spins or orbitals brings, so the crystal may be unstable against one.", "The hull is built from a list of measured and predicted phases of these elements, in the same method. Most of those were relaxed by a learned potential and then loosely by DFT, which in a few left the potential's cell as it was.", "The states at the Fermi level are averaged over about 0.1 eV.", "The formation energy is relative to double hcp La, tetragonal In and F₂ molecules.", "Our list of phases has no other structure of this formula, so none was compared."], "values": {"formation_energy_eV_per_atom": -2.654, "energy_above_hull_meV_per_atom": 28, "cohesive_energy_eV_per_atom": 5.06, "band_gap_eV": 0.0, "states_at_fermi_level_per_eV_per_atom": 0.39, "unenhanced_sommerfeld_coefficient_mJ_per_K2_per_mol_of_atoms": 0.93, "density_g_per_cm3": 6.32, "volume_Å3_per_atom": 22.63, "magnetic_order": "none", "dimensions_of_bonding": 3, "is_polar": false, "nearest_neighbours_Å": {"La–F": 2.55, "La–In": 3.44}, "neighbours": {"La": "4 F at 2.55 Å, 4 In at 3.44 Å and 5 La (4 at 3.97 and 1 at 3.99 Å)", "In": "8 La at 3.44 Å [cube]", "F": "4 La at 2.55 Å"}, "shortest_distances_of_other_pairs_Å": {"In–In": 3.97}, "lowest_mixture_of_other_formulas": [{"formula": "LaF3", "space_group": "P-3c1", "share_of_atoms": 0.533, "formation_energy_eV_per_atom": -4.508, "structure_is_from": "the Materials Project"}, {"formula": "La5In3", "space_group": "I4/mcm", "share_of_atoms": 0.267, "formation_energy_eV_per_atom": -0.547, "structure_is_by_analogy": true}, {"formula": "LaIn", "space_group": "I4/mmm", "share_of_atoms": 0.2, "formation_energy_eV_per_atom": -0.66, "structure_is_from": "our own calculations"}], "energy_above_that_mixture_meV_per_atom": 28}, "structure": {"cell": {"a": 3.966, "c": 14.385}, "sites": [["La", "4e", 0, 0, 0.3614], ["In", "2a", 0, 0, 0], ["F", "4d", 0, 0.5, 0.25]], "relaxed_in": "r²SCAN", "before_relaxation": {"source": "a calculated one from the Alexandria database", "space_group": "I4/mmm", "cell": {"a": 3.98, "c": 14.447}, "sites": [["La", "4e", 0, 0, 0.3616], ["In", "2a", 0, 0, 0], ["F", "4d", 0, 0.5, 0.25]]}}, "notes_on_the_results": {"notes": ["Through its 4 F, La shares edges with 4 La, and corners with 4 La (La–F–La 102°). That count leaves out In.", "No lower state came from starting with parallel spins. The first, coarse run had moments, which died in the relaxation."]}, "run_times": {"relaxation_and_ground_state": ["The learned potential PET-MAD, first guess at the structure, which DFT may not use (5 atoms): 14 s on 4 vCPUs (AMD EPYC).", "r²SCAN single point, 5 runs (5 atoms): from 5 s (400 k-points, light settings) to 12 s (72 k-points, spin-polarised) on 4 vCPUs (AMD EPYC), summing to 43 s.", "r²SCAN relaxation, 2 runs (5 atoms, 400 k-points, spin-polarised, 5 steps): 8 to 9 s each on 16 vCPUs.", "r²SCAN single point with band energies (5 atoms, 400 k-points, bands at 172 k-points): 20 s on 4 vCPUs (Intel Xeon).", "Together these used 9.7 vCPU-minutes."]}}